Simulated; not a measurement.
{"formula": "Ba5Nb4O15", "space_group": "P-3m1", "property": "a calculation that gave no result", "of": {"calculation": "a search for hops in a learned potential", "settings": {"ion": "O", "by": "vacancy"}}, "method": {"name": "a search for hops in a learned potential, for the crystal as relaxed in r²SCAN", "program": "UPET 0.3.1, and the DFT code"}, "notes": ["The remaining notes are on the crystal's structure and ground state.", "In a wide-gap oxide of Ti, V, Nb, Ta, Mo or W, the gap in r²SCAN is typically 0 to 15% below the measured edge of absorption, by our tests."], "structure": {"cell": {"a": 5.812, "c": 11.82}, "sites": [["Ba", "1a", 0, 0, 0], ["Ba", "2d", "1/3", "2/3", 0.2084], ["Ba", "2d", "1/3", "2/3", 0.5708], ["Nb", "2c", 0, 0, 0.3169], ["Nb", "2d", "1/3", "2/3", 0.8949], ["O", "3e", 0.5, 0, 0], ["O", "6i", 0.1634, 0.8366, 0.387], ["O", "6i", 0.1697, 0.8303, 0.8082]], "relaxed_in": "r²SCAN", "starting_structure": "a measured one from the Crystallography Open Database"}, "ground_state": {"method": "r²SCAN", "program": "dft", "energy_above_hull_meV_per_atom": 0, "magnetic_order": "none"}, "notes_on_the_results": {"notes": ["No barrier is given for O by vacancies in all three directions, since the search in the learned potential failed to reach the saddle of a hop that may decide the barrier, and a second search, in PET-OMat, gave no sound path either. So DFT had no sound path to calculate. The search ran in the learned potential PET-MAD, in a supercell of 72 atoms that repeats every 10.1 Å, with the crystal's lattice held. The vacancy and its saddles were then relaxed again in a cell of 216 atoms (15.5 Å), whose energies are given. The potential has no notion of charge. The vacancy is lowest at O2. It is 0.53 eV higher at O3 and 0.65 eV higher at O1. Energies are counted from the vacancy's lowest form. The vacancy's lowest hops are one from O2 to O2, of 2.85 Å along a, with its saddle at 0.38 eV; one from O2 to O3, of 2.85 Å, at 0.66 eV; one from O3 to O3, of 2.85 Å along a, at 0.93 eV; one from O3 to O1, of 2.81 Å, at 1.18 eV; one from O1 to O1, of 2.91 Å along a, at 1.34 eV (1.63 in the smaller cell). Of 14 candidate hops, 8 were followed to a saddle. As the potential relaxes them, without DFT, the hops that it followed to a saddle cross the crystal in all three directions at 3.36 eV, which is at best an upper limit. That figure doesn't count as a value. Halfway along, and roughly relaxed by the potential in the smaller cell, one hop whose saddle wasn't reached lies at 1.33 eV (though its saddle is probably over 1.42). The search broke down there, so that is no result. Its band had its highest image at 1.89 eV when given up, which is no result either. The search was then repeated with PET-OMat as the potential. As the potential relaxes them, without DFT, the hops that it followed to a saddle cross the crystal in all three directions at 3.31 eV, which is at best an upper limit. That figure doesn't count as a value. Halfway along, and roughly relaxed by the potential in the smaller cell, one hop whose saddle wasn't reached lies at 1.09 eV. The search broke down there, so that is no result. Its band had its highest image at 1.45 eV when given up, which is no result either. Every barrier, place, length and energy here, but the perfect crystal's, comes from structures that the learned potential relaxed and DFT didn't. Fixed settings of the search for hops, unless a run says otherwise: BFGS relaxes the defect's forms to 0.015 eV/Å or for 150 steps, whichever comes first. A band starts with 5 to 9 images between its ends, and has springs of 1 eV/Å² and the improved tangent. FIRE moves it to 0.3 eV/Å or for 25 steps, and then, with its top image climbing and looser limits for the others, to 0.04 eV/Å or for 80 steps. A band that passes a resting place is split there. A top image that hasn't settled is then moved on its own, by BFGS. A hop is given up if its ends relax to other places, if over 0.12 eV/Å is left on its top image, or if an atom jumps over 2.2 Å between images. In a larger cell BFGS relaxes each form and saddle to 0.01 eV/Å or for 110 steps, with a saddle kept from moving along its band. Any band still running 120 minutes into the search is stopped, and so is any relaxation at 180 minutes. In the supercell the potential has 1.07 eV for the saddle that limits its own easiest path, and on the same structures, with no atom moved, a second potential, PET-OMat, has 1.07 eV."]}, "run_times": {"this_calculation": ["The learned potential PET-MAD, relaxations and nudged elastic bands for a vacancy's hops (71 atoms, at least 8 paths, minima and saddles relaxed again with 215 atoms): 12 min on 16 vCPUs (AMD EPYC).", "The learned potential PET-OMat, relaxations and nudged elastic bands for a vacancy's hops (71 atoms, at least 8 paths, minima and saddles relaxed again with 215 atoms): 6.1 min on 16 vCPUs (AMD EPYC).", "Together these used 4.7 vCPU-hours."]}}